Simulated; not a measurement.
{"formula": "Mg2Pt4Zn3", "space_group": "C2/m", "property": "plasma frequency and Fermi velocity", "method": {"name": "r²SCAN", "program": "The DFT code and BoltzTraP2 26.3.1", "known_error": "In our tests on 28 metals, its plasma frequencies missed the measured ones by 13% in the median and were mostly too high, most of all in the magnets Fe and FeSn, at 1.7 and 2.6 times the measured."}, "notes": ["BoltzTraP2 interpolated the bands from 3682 irreducible k-points. The sums over the Fermi surface are at 300 K, without spin–orbit coupling. The plasma frequency is Drude's, unscreened. All electrons are taken to have one mean free path λ, which isn't calculated. Correlations that make electrons heavier are left out."], "structure": {"cell": {"a": 8.278, "b": 4.032, "c": 8.209, "beta": 103.72}, "sites": [["Mg", "4i", 0.3254, 0, 0.7815], ["Pt", "4i", 0.0182, 0, 0.3339], ["Pt", "4i", 0.3357, 0, 0.1119], ["Zn", "2a", 0, 0, 0], ["Zn", "4i", 0.3454, 0, 0.4435]], "relaxed_in": "r²SCAN", "starting_structure": "a calculated one from the Alexandria database"}, "values": {"plasma_frequency_eV": 5.92, "rms_fermi_velocity_1e5_m_per_s": 8.58, "resistivity_times_mean_free_path_1e-16_ohm_m2": 12.7, "lowest_plasma_frequency_eV": 4.62, "highest_plasma_frequency_eV": 6.54, "resistivity_times_mean_free_path_along_best_axis_1e-16_ohm_m2": 10.8, "resistivity_times_mean_free_path_along_worst_axis_1e-16_ohm_m2": 18.4}, "ground_state": {"method": "r²SCAN", "program": "dft", "energy_above_hull_meV_per_atom": 51, "magnetic_order": "none"}, "notes_on_the_results": {"notes": ["The plasma frequency is 6.54 eV at 8° from a, 6.41 along b and 4.62 at 8° from the normal to the ab plane, with a root mean square of 5.92. On their own k-mesh, these sums have 0.27 states per eV and atom at the Fermi level.", "The resistivity times λ is 10.8 × 10⁻¹⁶ Ω m² along b, 11.1 at 10° from a and 18.4 at 10° from the normal to the ab plane, with a harmonic mean of 12.7."]}, "run_times": {"this_property": ["r²SCAN single point with band energies, 9 runs (9 atoms, 320 k-points): from 9 s (bands at 164 k-points) to 27 s (bands at 1,227 k-points) on 16 vCPUs (Intel Xeon), summing to 2.8 min.", "BoltzTraP2, band interpolation and Boltzmann transport, 3 runs (9 atoms, 5 bands): from 12 s (164 irreducible k-points) to 13 s (418 irreducible k-points) on 4 vCPUs (Intel Xeon), summing to 37 s.", "BoltzTraP2, band interpolation and Boltzmann transport (9 atoms, 5 bands, 3,682 irreducible k-points): 39 s on 32 vCPUs (AMD EPYC).", "Together these used 68 vCPU-minutes."]}}